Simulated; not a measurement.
{"formula": "LaSb3Se6", "space_group": "P2_1/m", "property": "refractive index and optical absorption", "method": {"name": "r²SCAN+rVV10 by independent particles, moved to HSE06's gap, without excitons, local fields, phonons or spin–orbit coupling", "program": "dft", "known_error": "In our tests on 54 crystals with direct gaps over 1.2 eV, it missed the refractive index measured below the gap by 3% on average, while Abbe numbers were about a quarter too high, and absorption near the edge was often only half the measured."}, "notes": ["The onsets share the error of HSE06's gap. In our tests on 150 semiconductors to which it gave 1 to 4 eV, HSE06 missed the measured gap by 0.3 eV on average, and was up to about 1 eV too narrow in ionic ones.", "Coordinates of k are in the reciprocal axes of the conventional cell.", "The remaining notes are on the crystal's structure and ground state.", "Without spin–orbit coupling, a narrow gap in r²SCAN+rVV10 of a compound of Sb, Te, Hg or Tl can be too wide as well as too narrow."], "caution": "Some of these results are doubtful; see the notes after them.", "values": {"refractive_index_at_long_wavelengths": 3.41, "electronic_permittivity": 11.6, "refractive_index_at_589_nm": 4.19, "refractive_index_at_589_nm_by_polarisation": {"at 29° from c": 3.91, "at 43° from a": 4.16, "along b": 4.46}, "birefringence_at_long_wavelengths": 0.24, "birefringence_at_589_nm": 0.554, "abbe_number": null, "onset_of_direct_absorption_at_1_per_μm_eV": 1.53, "onset_above_band_gap_eV": 0.35, "onset_of_direct_absorption_at_10_per_μm_eV": 2.05, "direct_absorption_at_589_nm_per_μm": 12, "efficiency_of_an_ideal_solar_cell_0.5_μm_thick_by_direct_absorption_percent": 23.4}, "structure": {"cell": {"a": 12.134, "b": 4.048, "c": 12.12, "beta": 104.7}, "sites": [["La", "2e", 0.1874, 0.25, 0.0328], ["Sb", "2e", 0.3384, 0.25, 0.4347], ["Sb", "2e", 0.5984, 0.25, 0.1517], ["Sb", "2e", 0.9625, 0.25, 0.6946], ["Se", "2e", 0.1252, 0.25, 0.4639], ["Se", "2e", 0.2521, 0.25, 0.7936], ["Se", "2e", 0.5982, 0.25, 0.4157], ["Se", "2e", 0.6133, 0.25, 0.9392], ["Se", "2e", 0.776, 0.25, 0.7639], ["Se", "2e", 0.9669, 0.25, 0.1176]], "relaxed_in": "r²SCAN+rVV10", "starting_structure": "a calculated one from the Open Quantum Materials Database"}, "ground_state": {"method": "r²SCAN+rVV10", "program": "dft", "energy_above_hull_meV_per_atom": 10, "magnetic_order": "none"}, "notes_on_the_results": {"notes": ["Every transition is moved up by 0.31 eV, which makes the least direct gap 1.28 eV, as in HSE06. The band gap in HSE06 is 1.18 eV, and without phonons nothing is absorbed between the two.", "The transition across r²SCAN+rVV10's least direct gap, at a point near k = (0.2, 0, 0.3), is weak: its Kane energy 2|p|²/m is 0.01 eV, as a mean over polarisations. The first transition at that point whose mean Kane energy is 1 eV or more lies 0.93 eV higher.", "The polarisations' onsets lie close together: their spread, from where one reaches 1 per μm to where all do, is 0.06 eV.", "Up to 8 eV, the mean ε₂, smoothed by 0.1 eV, has a peak of 19 at 3.9 eV.", "Light of 589 nm lies above the direct gap, so the index there is the real part of a complex one, which we haven't tested and which can change fast with the wavelength. The mean index rises by 0.1379 from 656 to 486 nm, for an Abbe number of 23.1, which doesn't count, since the crystal absorbs at or near those wavelengths.", "Sunlight (AM1.5G) offers 41.0 mA/cm² above the band gap of 1.18 eV, of which a film 500 nm thick on a mirror, with no reflection at its front, absorbs 29.0 by direct transitions. With only the radiative loss of a perfect absorber with that gap, a film's efficiency would be 23.4%.", "Local fields would lower the index and the absorption most for light polarised perpendicular to its chains. If p, d or f levels of Sb form a band edge, spin–orbit coupling mixes them, which can brighten a weak or forbidden transition, though not one that parity forbids. r²SCAN+rVV10 misplaces the f levels of La, so the transitions from or to them are unreliable.", "Spin–orbit coupling, which is left out, narrows the least direct gap by 0.07 eV, and may move the onsets by as much."]}, "run_times": {"this_property": ["HSE06 single point with band energies (20 atoms, 36 k-points, bands at 4 k-points): 32 s on 32 vCPUs (AMD EPYC).", "r²SCAN+rVV10 single point with independent-particle optics (20 atoms, 56 k-points, 28-point k-mesh for the optics, 278 bands, k·p interpolation between the k-points): 50 s on 16 vCPUs (AMD EPYC).", "r²SCAN+rVV10 single point with independent-particle optics (20 atoms, 56 k-points, 1 k-point for the optics, 56 empty bands): 40 s on 16 vCPUs (AMD EPYC).", "Together these used 41 vCPU-minutes."]}}